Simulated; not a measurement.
{"material": "Ce(111) on TiSi₂(111) (C54 structure)", "family": "metal films on ceramics with which they would react", "design": {"metal": "Ce(111)", "substrate": "TiSi2(111)"}, "interface": "Ce(111) on TiSi₂(111) (C54 structure)", "metal_structure": "fcc", "model": "A clean film on a clean face, at 0 K. It is strained to a common cell with at least six of its atoms to a layer, and never to a smaller one or a multiple of that, even where the two lattices match, so it usually meets the face at many different sites. The work of adhesion is the work to part them, or twice the metal's surface energy if that is less. The contact angle follows from it by the Young–Dupré equation.", "method": "r²SCAN+rVV10 with PAW at 450 eV, in the DFT code. The learned potential PET-MAD searched for the face's reconstruction and the film's placing, and DFT relaxed the lowest that it found, with the ceramic's lower half held and the film's outer layers rigid. There is no dipole correction. Each material's crystal and surface energy, and an insulator's band edges, were calculated once beforehand, and aren't among this design's timed runs.", "check_against_measurements": {"summary": "This method failed its check. On 45 pairs that would react, changes in the work of adhesion were 1.3 J/m² from those of liquid drops, mostly read at second hand, where 0.45 was allowed and predicting none gives 0.94. Under half of the large changes had the right sign. The drops' works were divided by 0.78, for temperature. A real drop lies on the products of its reaction, while this film lies on the unreacted crystal. The angle was not scored, and the height and any barrier are unchecked.", "properties": {}}, "caution": "Some of these results are doubtful; see the notes after them.", "work_of_adhesion_J_per_m2": 2.87, "work_to_part_J_per_m2": 2.9, "work_to_part_before_sides_relax_J_per_m2": 3.46, "work_to_part_by_PET_MAD_J_per_m2": 2.79, "given_back_as_sides_relax_J_per_m2": {"film": 0.42, "ceramic": 0.14}, "contact_angle_degrees": 0, "metal_surface_energy_J_per_m2": 1.44, "ceramic_surface_energy_mean_of_both_faces_J_per_m2": 1.87, "first_layer_above_highest_ceramic_atom_angstrom": 1.75, "first_layer_to_nearest_ceramic_atom": {"Ce–Si": {"least_angstrom": 2.83, "mean_angstrom": 2.94, "film_atoms": 7, "film_atoms_near_the_least": 7, "near_means_within_angstrom": 0.35}, "Ce–Ti": {"least_angstrom": 3.18, "mean_angstrom": 3.37, "film_atoms": 7, "film_atoms_near_the_least": 5, "near_means_within_angstrom": 0.35}}, "in_the_top_angstrom_of_a_cell_of_the_bare_face": "2 Si and 1 Ti", "area_angstrom2": 67.4, "film_principal_strains": [0.0489, -0.0074], "angle_as_laid_between_film_shortest_in_plane_bond_and_face_shortest_repeat_degrees": 23.9, "k_mesh": [5, 2, 1], "crystals": ["TiSi₂ is indexed in Fddd, with a = 4.771 Å, b = 8.210 Å, c = 8.514 Å, as DFT relaxed it. It started from the Crystallography Open Database's entry 1532210, which PET-MAD relaxed first."], "structure_relaxed_by_PET_MAD": {"cell_angstrom": [[-3.549, 4.73, 0.0], [-10.694, -4.73, 0.0], [0.0, 0.0, 31.243]], "elements": ["Si", "Si", "Si", "Si", "Si", "Si", "Ti", "Ti", "Ti", "Ti", "Ti", "Ti", "Si", "Si", "Si", "Si", "Si", "Si", "Si", "Si", "Si", "Si", "Si", "Si", "Ti", "Ti", "Ti", "Ti", "Ti", "Ti", "Si", "Si", "Si", "Si", "Si", "Si", "Si", "Si", "Si", "Si", "Si", "Si", "Ti", "Ti", "Ti", "Ti", "Ti", "Ti", "Si", "Si", "Si", "Si", "Si", "Si", "Ce", "Ce", "Ce", "Ce", "Ce", "Ce", "Ce", "Ce", "Ce", "Ce", "Ce", "Ce", "Ce", "Ce", "Ce", "Ce", "Ce", "Ce", "Ce", "Ce", "Ce", "Ce", "Ce", "Ce", "Ce", "Ce", "Ce", "Ce"], "positions_angstrom": [[-4.87, -2.09, 5.5], [-3.672, 2.64, 5.5], [-9.618, -2.09, 5.5], [-7.14, 0.714, 6.138], [-2.392, 0.714, 6.138], [-11.888, 0.714, 6.138], [-5.983, 2.984, 6.47], [-11.929, -1.746, 6.47], [-7.182, -1.746, 6.47], [-4.811, 0.208, 7.251], [-10.757, -4.522, 7.251], [-9.558, 0.208, 7.251], [-8.353, 2.415, 7.841], [-3.605, 2.415, 7.841], [-9.552, -2.315, 7.841], [-2.414, -0.378, 8.609], [-11.909, -0.378, 8.609], [-7.161, -0.378, 8.609], [-6.039, 1.83, 8.888], [-11.986, -2.9, 8.888], [-7.238, -2.9, 8.888], [-4.847, -0.939, 9.843], [-3.648, 3.791, 9.843], [-9.595, -0.939, 9.843], [-8.366, 1.25, 10.164], [-3.618, 1.25, 10.164], [-9.564, -3.48, 10.164], [-6.003, 3.156, 11.1], [-11.949, -1.564, 11.071], [-7.194, -1.565, 11.074], [-5.959, 0.623, 11.444], [-1.217, 0.629, 11.407], [-10.704, 0.63, 11.386], [-8.322, 2.575, 12.381], [-3.598, 2.564, 12.379], [-9.536, -2.153, 12.345], [-8.41, 0.062, 12.602], [-3.661, 0.061, 12.66], [-13.179, 0.069, 12.585], [-6.026, 1.983, 13.508], [-12.008, -2.721, 13.419], [-7.237, -2.731, 13.408], [-1.236, -0.485, 13.924], [-10.782, -0.496, 13.883], [-5.968, -0.565, 14.106], [-8.4, 1.334, 14.742], [-3.604, 1.362, 14.837], [-9.546, -3.383, 14.718], [-3.597, -1.161, 15.27], [-13.149, -1.092, 15.258], [-8.523, -1.097, 15.089], [-6.033, 1.43, 15.918], [-11.818, -3.067, 15.818], [-7.099, -2.851, 15.863], [-13.23, -2.099, 18.178], [-13.106, 1.548, 17.816], [-10.625, -0.655, 17.158], [-15.114, -4.379, 18.016], [-15.492, -0.888, 17.158], [-21.527, -0.523, 17.816], [-18.942, -2.608, 17.765], [-13.736, -0.704, 20.461], [-10.678, -1.959, 20.517], [-11.35, 1.447, 20.141], [-16.485, -2.492, 20.358], [-16.963, 0.404, 20.311], [-19.182, -4.805, 20.264], [-19.49, -1.403, 20.676], [-15.072, 0.972, 23.076], [-12.023, -0.38, 23.076], [-8.975, -1.731, 23.076], [-17.621, -1.055, 23.076], [-14.572, -2.407, 23.076], [-20.169, -3.083, 23.076], [-17.12, -4.434, 23.076], [-12.706, -2.182, 25.744], [-13.206, 1.197, 25.744], [-10.158, -0.154, 25.744], [-15.254, -4.209, 25.744], [-15.755, -0.83, 25.744], [-21.352, -1.506, 25.744], [-18.303, -2.857, 25.744]]}, "structure_relaxed_by_DFT": {"cell_angstrom": [[-3.549, 4.73, 0.0], [-10.694, -4.73, 0.0], [0.0, 0.0, 31.243]], "elements": ["Si", "Si", "Si", "Si", "Si", "Si", "Ti", "Ti", "Ti", "Ti", "Ti", "Ti", "Si", "Si", "Si", "Si", "Si", "Si", "Si", "Si", "Si", "Si", "Si", "Si", "Ti", "Ti", "Ti", "Ti", "Ti", "Ti", "Si", "Si", "Si", "Si", "Si", "Si", "Si", "Si", "Si", "Si", "Si", "Si", "Ti", "Ti", "Ti", "Ti", "Ti", "Ti", "Si", "Si", "Si", "Si", "Si", "Si", "Ce", "Ce", "Ce", "Ce", "Ce", "Ce", "Ce", "Ce", "Ce", "Ce", "Ce", "Ce", "Ce", "Ce", "Ce", "Ce", "Ce", "Ce", "Ce", "Ce", "Ce", "Ce", "Ce", "Ce", "Ce", "Ce", "Ce", "Ce"], "positions_angstrom": [[-4.87, -2.09, 5.5], [-3.672, 2.64, 5.5], [-9.618, -2.09, 5.5], [-7.14, 0.714, 6.138], [-2.392, 0.714, 6.138], [-11.888, 0.714, 6.138], [-5.983, 2.984, 6.47], [-11.929, -1.746, 6.47], [-7.182, -1.746, 6.47], [-4.811, 0.208, 7.251], [-10.757, -4.522, 7.251], [-9.558, 0.208, 7.251], [-8.353, 2.415, 7.841], [-3.605, 2.415, 7.841], [-9.552, -2.315, 7.841], [-2.414, -0.378, 8.609], [-11.909, -0.378, 8.609], [-7.161, -0.378, 8.609], [-6.039, 1.83, 8.888], [-11.986, -2.9, 8.888], [-7.238, -2.9, 8.888], [-4.847, -0.939, 9.843], [-3.648, 3.791, 9.843], [-9.595, -0.939, 9.843], [-8.366, 1.25, 10.164], [-3.618, 1.25, 10.164], [-9.564, -3.48, 10.164], [-6.025, 3.163, 11.084], [-11.974, -1.56, 11.059], [-7.22, -1.563, 11.054], [-5.976, 0.631, 11.453], [-1.238, 0.63, 11.402], [-10.728, 0.633, 11.382], [-8.341, 2.595, 12.364], [-3.636, 2.579, 12.364], [-9.557, -2.147, 12.327], [-8.422, 0.062, 12.597], [-3.66, 0.064, 12.674], [-13.185, 0.061, 12.6], [-6.034, 1.992, 13.541], [-12.026, -2.717, 13.402], [-7.237, -2.735, 13.412], [-1.258, -0.489, 13.93], [-10.804, -0.512, 13.887], [-5.991, -0.568, 14.101], [-8.416, 1.338, 14.736], [-3.622, 1.366, 14.856], [-9.555, -3.374, 14.718], [-3.614, -1.164, 15.275], [-13.165, -1.059, 15.306], [-8.503, -1.101, 14.99], [-6.063, 1.433, 15.958], [-11.825, -3.036, 15.758], [-7.118, -2.856, 15.85], [-13.306, -2.176, 18.113], [-13.142, 1.473, 17.944], [-10.545, -0.674, 17.065], [-15.104, -4.266, 18.092], [-15.539, -0.812, 17.159], [-21.781, -0.527, 17.769], [-18.981, -2.561, 17.799], [-13.538, -1.004, 20.559], [-10.453, -2.338, 20.385], [-10.949, 1.044, 20.329], [-16.093, -3.054, 20.4], [-16.536, 0.282, 20.493], [-18.696, -5.086, 20.484], [-19.215, -1.697, 20.482], [-14.825, 0.944, 23.078], [-11.776, -0.407, 23.078], [-8.727, -1.758, 23.078], [-17.373, -1.083, 23.078], [-14.324, -2.434, 23.078], [-19.921, -3.11, 23.078], [-16.873, -4.462, 23.078], [-12.458, -2.209, 25.745], [-12.959, 1.17, 25.745], [-9.91, -0.182, 25.745], [-15.007, -4.236, 25.745], [-15.507, -0.858, 25.745], [-21.104, -1.533, 25.745], [-18.056, -2.885, 25.745]]}, "work_of_adhesion_is_capped": "The calculated work to part is larger than the metal's own work of cohesion, so the work of adhesion is the latter. The work to part is the interface's, and a margin of under about 0.1 J/m² doesn't settle which would break first.", "notes_on_the_results": {"warnings": ["The first layer's atoms have moved sideways against one another by 0.5 Å in rms, so that layer has turned or rearranged under the rest of the film, and the results are for that structure. In PET-MAD this placing takes 2.79 J/m² to part, against a median of 2.79 for all 16.", "The ceramic's top, from which the height is taken, is at its highest Si, and 0.20 Å above the bare face's. Of the atoms in its outer 1 Å, 3 of 6 Si have risen by 0.17 to 0.21 Å and 1 of 6 Si has sunk by 0.11 Å. The rest have kept their heights within 0.1 Å.", "By PET-MAD's energies of known phases, these two would react, by 0.38 eV an atom. This is their contact before any new phase has grown."]}, "run_times": ["search of a film's placings with PET-MAD (82 atoms): 78 s on 16 vCPUs (Intel Xeon).", "r²SCAN+rVV10 relaxation of a slab, 6 runs (28 to 82 atoms): 1,984 to 5,375 s each on 16 vCPUs (AMD EPYC, Intel Xeon).", "r²SCAN+rVV10 relaxation of a slab, 2 runs (54 atoms): 35 to 106 s each on 16 vCPUs (AMD EPYC)."]}